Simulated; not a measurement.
{"formula": "CaMg2", "space_group": "P6_3/mmc", "property": "relaxed structure and ground state", "method": {"name": "PBE0", "program": "dft", "in_general": "The crystal is relaxed with density functional theory in a plane-wave PAW code, using PBE0, a hybrid functional with a quarter of exact exchange, with spin. DFT starts from a learned potential's guess (PET-MAD or PET-OMat) where that lies near the starting structure, and from the starting structure too where the guess goes far. A few collinear magnetic orders are tried wherever a moment survives, and the relaxation keeps the starting symmetry unless such an order lowers it. All this is at 0 K, for perfectly ordered crystals, without zero-point energy, spin–orbit coupling, a Hubbard U or long-range dispersion forces. Here r²SCAN relaxes each crystal first and searches its magnetic orders. PBE0 then relaxes it again on a coarser k-mesh, and its energy is corrected to the usual mesh by the change that r²SCAN shows between the two. In HSE06, where we tested it, that leaves an error of about 2 meV per atom in an insulator, and up to 20 in a metal. Where both functionals give a crystal no moments and a gap of over 0.15 eV, and r²SCAN shows that the coarser mesh displaces its structure, that is corrected in the same way."}, "notes": ["PBE0 began from r²SCAN's result, and ran on a coarser k-mesh. Its energy is corrected to the usual mesh by the change that r²SCAN shows between the two, which in a metal leaves it uncertain by 5 to 20 meV per atom."], "values": {"volume_Å3_per_atom": 28.53, "density_g_per_cm3": 1.72, "formation_energy_eV_per_atom": -0.122, "band_gap_eV": 0.0, "magnetic_order": "none"}, "structure": {"cell": {"a": 6.209, "c": 10.255}, "sites": [["Ca", "4f", "1/3", "2/3", 0.0609], ["Mg", "2a", 0, 0, 0], ["Mg", "6h", 0.8318, 0.6636, 0.25]], "relaxed_in": "PBE0", "starting_structure": "a measured one from the Crystallography Open Database", "before_relaxation": {"space_group": "P6_3/mmc", "cell": {"a": 6.261, "c": 10.157}, "sites": [["Ca", "4f", "1/3", "2/3", 0.0619], ["Mg", "2a", 0, 0, 0], ["Mg", "6h", 0.8313, 0.6626, 0.25]]}}, "measured": ["Measured at an unlisted temperature: a = 6.261 Å and c = 10.157 Å (Amerioun et al., Inorganic Chemistry, 2003; COD 4313238). The relaxed volume is 0.7% smaller. In the measured cell, the relaxed fractional coordinates put every atom within 0.01 Å of its measured place."], "notes_on_the_results": {"notes": ["Relaxed CaMg₂: space group P6_3/mmc, 12 atoms in the primitive cell, 28.53 Å³ per atom, 1.72 g/cm³", "Neighbours: Ca has 12 Mg (3 at 3.64, 3 at 3.65 and 6 at 3.66 Å) and 4 Ca (3 at 3.80 and 1 at 3.88 Å). Mg1 has 6 Mg at 3.14 Å and 6 Ca at 3.64 Å [icosahedron]. Mg2 has 6 Mg (2 at 3.08, 2 at 3.13 and 2 at 3.14 Å) and 6 Ca (2 at 3.65 and 4 at 3.66 Å) [icosahedron].", "Formation energy: −0.122 eV per atom, from fcc Ca (space group Fm-3m) and hcp Mg (space group P6_3/mmc).", "Magnetism: no moments. No lower state with moments came from a search in r²SCAN.", "r²SCAN had relaxed the crystal to 28.26 Å³ per atom.", "Band gap (PBE0): none, so it is a metal."]}, "run_times": {"this_calculation": ["r²SCAN single point, 10 runs (12 atoms): from 4 s (48 k-points) to 22 s (144 k-points, spin-polarised, light settings) on 4 vCPUs (AMD EPYC), summing to 2.0 min.", "r²SCAN single point, 2 runs (24 atoms, 72 k-points, spin-polarised, light settings): 10 to 17 s each on 16 vCPUs (AMD EPYC).", "r²SCAN relaxation, 2 runs (12 atoms): 6 s (320 k-points, 4 steps) and 13 s (144 k-points, 6 steps) on 16 vCPUs (AMD EPYC).", "PBE0 relaxation (12 atoms, 48 k-points, 4 steps): 2.4 min on 16 vCPUs (AMD EPYC).", "Together these used 59 vCPU-minutes."]}}